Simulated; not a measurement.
{"material": "amorphous Nb₀.₇Mg₀.₃O₂.₀₅ on 4H-SiC", "family": "amorphous insulators on GaN and silicon carbide", "design": {"channel": "4H-SiC", "host": "Nb", "guest": "Mg", "share": 0.3, "nitrogen": 0}, "what": "one periodic stack of amorphous Nb₀.₇Mg₀.₃O₂.₀₅ and 4H-SiC(0001), with two interfaces", "formula": "Mg9Nb22C120H24O76Si120", "method": "Quenched from the melt with the learned potential PET-MAD, and partly relaxed in r²SCAN with the channel's inner planes held. The barriers use this stack's line-up, HSE06 edges for the channel, and dielectric-dependent PBE0 edges for the vibrating glass. The channel is two mirrored halves, whose backs are capped with hydrogen and face each other across a gap.", "check_against_measurements": {"summary": "Barriers for holes were compared with 18 photoemission values from three groups, mostly of simple oxides on GaN. A change of insulator within one group's values was 0.63 eV off, against 1.03 eV for predicting no change, but among the metal oxides alone it was hardly better than predicting no change. Barriers for electrons failed the same check (1.6 eV off, no better than no change), and oxynitrides, the interface's own dipole and the other properties are unchecked.", "properties": {"barrier for holes": {"bar": "missed, with an error in a change of 0.63 eV, where 0.5 was allowed and predicting no change gives 1.03", "least_change_taken_as_resolved": "0.65 eV"}}, "failed": {"barrier for electrons": "an error in a change of 1.63 eV, against a bar of 0.50 and 1.60 for predicting no change"}}, "known_limit": "Against 12 measured cases on GaN and SiC, ten of this method's conduction edges were within about 0.8 eV, as often high as low. MgO's was about 3 eV too low, and that of an oxide of Al and Ti 1.5 eV too high. So a change in the barrier for electrons between insulators was no better than predicting none.", "caveats": ["By our own rule, a cell is partly crystallised if its cations' strongest Bragg peak is over half a perfect crystal's. Glassy ones have 0.15 to 0.4 of it, and some lie between.", "The hybrid's gaps of these glasses can miss those of real films by about 2 eV either way. Silica's is 9.9 eV against a measured 8.9 (Afanas'ev and Stesmans, 2000), and MgO's barriers on GaN are 2.3 eV for holes and 0.1 for electrons, against a measured 1.2 and 2.8 (Supardan and colleagues, 2019)."], "quench_ps": 13.8, "partly_crystallised": false, "strongest_bragg_peak_of_the_cations": 0.293, "barriers_ev": {"electrons": -0.192, "holes": 2.6}, "r2scan_gap_at_one_k_point_ev": 1.805, "largest_force_left_ev_angstrom": 0.078, "structure_from_learned_potential": {"lattice_angstrom": [[9.228, 5.328, 0.0], [-9.228, 5.328, 0.0], [0.0, 0.0, 45.92]], "sites_fractional": [["Si", 0.0009, 0.5006, 0.5968], ["Si", 0.1672, 0.8333, 0.5963], ["Si", 0.9989, 0.9992, 0.5968], ["Si", 0.1609, 0.3324, 0.598], ["Si", 0.3343, 0.6708, 0.5971], ["Si", 0.3323, 0.1701, 0.5967], ["Si", 0.5004, 0.5061, 0.5977], ["Si", 0.6633, 0.8338, 0.596], ["Si", 0.5005, 0.0047, 0.5967], ["Si", 0.6652, 0.3358, 0.5965], ["Si", 0.8364, 0.6719, 0.5985], ["Si", 0.8313, 0.1661, 0.5979], ["C", 0.1677, 0.6677, 0.5827], ["C", 0.3331, 0.0028, 0.5833], ["C", 0.1649, 0.1678, 0.5834], ["C", 0.3315, 0.5014, 0.5841], ["C", 0.4991, 0.8371, 0.5827], ["C", 0.4993, 0.3381, 0.5832], ["C", 0.668, 0.6687, 0.5837], ["C", 0.8318, 0.0001, 0.5834], ["C", 0.6667, 0.1693, 0.5831], ["C", 0.8332, 0.5034, 0.5841], ["C", 0.0011, 0.8341, 0.583], ["C", 0.997, 0.3322, 0.5831], ["Si", 0.167, 0.6667, 0.542], ["Si", 0.3332, 0.0004, 0.5421], ["Si", 0.1662, 0.1669, 0.5423], ["Si", 0.3327, 0.5001, 0.5425], ["Si", 0.4997, 0.8341, 0.5419], ["Si", 0.4998, 0.3345, 0.5422], ["Si", 0.6671, 0.6667, 0.5423], ["Si", 0.8331, 0.0002, 0.5422], ["Si", 0.6669, 0.1671, 0.5421], ["Si", 0.8332, 0.5008, 0.5425], ["Si", 1.0, 0.8331, 0.5421], ["Si", 0.9994, 0.3328, 0.5423], ["C", 0.1667, 0.5, 0.5284], ["C", 0.3333, 0.8333, 0.5284], ["C", 0.1667, 1.0, 0.5284], ["C", 0.3333, 0.3333, 0.5284], ["C", 0.5, 0.6667, 0.5284], ["C", 0.5, 0.1667, 0.5284], ["C", 0.6667, 0.5, 0.5284], ["C", 0.8333, 0.8333, 0.5284], ["C", 0.6667, 1.0, 0.5284], ["C", 0.8333, 0.3333, 0.5284], ["C", 0.0, 0.6667, 0.5284], ["C", 0.0, 0.1667, 0.5284], ["Si", 0.1667, 0.5, 0.4871], ["Si", 0.3333, 0.8333, 0.4871], ["Si", 0.1667, 1.0, 0.4871], ["Si", 0.3333, 0.3333, 0.4871], ["Si", 0.5, 0.6667, 0.4871], ["Si", 0.5, 0.1667, 0.4871], ["Si", 0.6667, 0.5, 0.4871], ["Si", 0.8333, 0.8333, 0.4871], ["Si", 0.6667, 1.0, 0.4871], ["Si", 0.8333, 0.3333, 0.4871], ["Si", 0.0, 0.6667, 0.4871], ["Si", 0.0, 0.1667, 0.4871], ["C", 0.1667, 0.6667, 0.4734], ["C", 0.3333, 0.0, 0.4734], ["C", 0.1667, 0.1667, 0.4734], ["C", 0.3333, 0.5, 0.4734], ["C", 0.5, 0.8333, 0.4734], ["C", 0.5, 0.3333, 0.4734], ["C", 0.6667, 0.6667, 0.4734], ["C", 0.8333, 0.0, 0.4734], ["C", 0.6667, 0.1667, 0.4734], ["C", 0.8333, 0.5, 0.4734], ["C", 0.0, 0.8333, 0.4734], ["C", 0.0, 0.3333, 0.4734], ["Si", 0.1667, 0.6667, 0.4323], ["Si", 0.3333, 0.0, 0.4323], ["Si", 0.1667, 0.1667, 0.4323], ["Si", 0.3333, 0.5, 0.4323], ["Si", 0.5, 0.8333, 0.4323], ["Si", 0.5, 0.3333, 0.4323], ["Si", 0.6667, 0.6667, 0.4323], ["Si", 0.8333, 0.0, 0.4323], ["Si", 0.6667, 0.1667, 0.4323], ["Si", 0.8333, 0.5, 0.4323], ["Si", 0.0, 0.8333, 0.4323], ["Si", 0.0, 0.3333, 0.4323], ["C", 1.0, 0.5, 0.4187], ["C", 0.1667, 0.8333, 0.4187], ["C", 0.0, 0.0, 0.4187], ["C", 0.1667, 0.3333, 0.4187], ["C", 0.3333, 0.6667, 0.4187], ["C", 0.3333, 0.1667, 0.4187], ["C", 0.5, 0.5, 0.4187], ["C", 0.6667, 0.8333, 0.4187], ["C", 0.5, 1.0, 0.4187], ["C", 0.6667, 0.3333, 0.4187], ["C", 0.8333, 0.6667, 0.4187], ["C", 0.8333, 0.1667, 0.4187], ["Si", 1.0, 0.5, 0.3775], ["Si", 0.1667, 0.8333, 0.3775], ["Si", 0.0, 0.0, 0.3775], ["Si", 0.1667, 0.3333, 0.3775], ["Si", 0.3333, 0.6667, 0.3775], ["Si", 0.3333, 0.1667, 0.3775], ["Si", 0.5, 0.5, 0.3775], ["Si", 0.6667, 0.8333, 0.3775], ["Si", 0.5, 1.0, 0.3775], ["Si", 0.6667, 0.3333, 0.3775], ["Si", 0.8333, 0.6667, 0.3775], ["Si", 0.8333, 0.1667, 0.3775], ["C", 0.1667, 0.6667, 0.3637], ["C", 0.3333, 0.0, 0.3637], ["C", 0.1667, 0.1667, 0.3637], ["C", 0.3333, 0.5, 0.3637], ["C", 0.5, 0.8333, 0.3637], ["C", 0.5, 0.3333, 0.3637], ["C", 0.6667, 0.6667, 0.3637], ["C", 0.8333, 0.0, 0.3637], ["C", 0.6667, 0.1667, 0.3637], ["C", 0.8333, 0.5, 0.3637], ["C", 0.0, 0.8333, 0.3637], ["C", 0.0, 0.3333, 0.3637], ["H", 0.1667, 0.6667, 0.3404], ["H", 0.3333, 0.0, 0.3404], ["H", 0.1667, 0.1667, 0.3404], ["H", 0.3333, 0.5, 0.3404], ["H", 0.5, 0.8333, 0.3404], ["H", 0.5, 0.3333, 0.3404], ["H", 0.6667, 0.6667, 0.3404], ["H", 0.8333, 0.0, 0.3404], ["H", 0.6667, 0.1667, 0.3404], ["H", 0.8333, 0.5, 0.3404], ["H", 0.0, 0.8333, 0.3404], ["H", 0.0, 0.3333, 0.3404], ["Si", 0.0006, 0.5022, 0.0], ["Si", 0.164, 0.8314, 1.0], ["Si", 0.0016, 0.0036, 0.9997], ["Si", 0.1644, 0.3339, 0.0004], ["Si", 0.3325, 0.6691, 0.001], ["Si", 0.3304, 0.1679, 0.9994], ["Si", 0.5027, 0.5048, 0.9983], ["Si", 0.6642, 0.8328, 0.0001], ["Si", 0.5013, 0.0012, 0.0007], ["Si", 0.664, 0.3315, 0.9999], ["Si", 0.8313, 0.6706, 0.9999], ["Si", 0.8331, 0.1703, 0.0001], ["C", 0.1654, 0.6669, 0.0143], ["C", 0.3324, 0.0006, 0.0126], ["C", 0.1663, 0.1688, 0.0142], ["C", 0.3335, 0.5012, 0.0127], ["C", 0.4997, 0.8346, 0.0143], ["C", 0.4988, 0.3351, 0.0126], ["C", 0.6662, 0.6687, 0.0142], ["C", 0.8324, 0.0014, 0.0126], ["C", 0.6663, 0.1674, 0.0143], ["C", 0.8321, 0.5017, 0.0124], ["C", 0.9994, 0.8352, 0.0133], ["C", 0.999, 0.3354, 0.014], ["Si", 0.1663, 0.6666, 0.0551], ["Si", 0.3331, 0.0001, 0.0544], ["Si", 0.1667, 0.1671, 0.0549], ["Si", 0.3337, 0.5, 0.0544], ["Si", 0.5001, 0.8336, 0.0551], ["Si", 0.4996, 0.3338, 0.0542], ["Si", 0.6665, 0.6669, 0.0549], ["Si", 0.8332, 0.0002, 0.0544], ["Si", 0.6666, 0.1667, 0.0551], ["Si", 0.833, 0.5003, 0.0544], ["Si", 0.9998, 0.8337, 0.0546], ["Si", 0.9998, 0.3337, 0.0549], ["C", 0.1667, 0.5, 0.0684], ["C", 0.3333, 0.8333, 0.0684], ["C", 0.1667, 1.0, 0.0684], ["C", 0.3333, 0.3333, 0.0684], ["C", 0.5, 0.6667, 0.0684], ["C", 0.5, 0.1667, 0.0684], ["C", 0.6667, 0.5, 0.0684], ["C", 0.8333, 0.8333, 0.0684], ["C", 0.6667, 1.0, 0.0684], ["C", 0.8333, 0.3333, 0.0684], ["C", 0.0, 0.6667, 0.0684], ["C", 0.0, 0.1667, 0.0684], ["Si", 0.1667, 0.5, 0.1097], ["Si", 0.3333, 0.8333, 0.1097], ["Si", 0.1667, 1.0, 0.1097], ["Si", 0.3333, 0.3333, 0.1097], ["Si", 0.5, 0.6667, 0.1097], ["Si", 0.5, 0.1667, 0.1097], ["Si", 0.6667, 0.5, 0.1097], ["Si", 0.8333, 0.8333, 0.1097], ["Si", 0.6667, 1.0, 0.1097], ["Si", 0.8333, 0.3333, 0.1097], ["Si", 0.0, 0.6667, 0.1097], ["Si", 0.0, 0.1667, 0.1097], ["C", 0.1667, 0.6667, 0.1234], ["C", 0.3333, 0.0, 0.1234], ["C", 0.1667, 0.1667, 0.1234], ["C", 0.3333, 0.5, 0.1234], ["C", 0.5, 0.8333, 0.1234], ["C", 0.5, 0.3333, 0.1234], ["C", 0.6667, 0.6667, 0.1234], ["C", 0.8333, 0.0, 0.1234], ["C", 0.6667, 0.1667, 0.1234], ["C", 0.8333, 0.5, 0.1234], ["C", 0.0, 0.8333, 0.1234], ["C", 0.0, 0.3333, 0.1234], ["Si", 0.1667, 0.6667, 0.1645], ["Si", 0.3333, 0.0, 0.1645], ["Si", 0.1667, 0.1667, 0.1645], ["Si", 0.3333, 0.5, 0.1645], ["Si", 0.5, 0.8333, 0.1645], ["Si", 0.5, 0.3333, 0.1645], ["Si", 0.6667, 0.6667, 0.1645], ["Si", 0.8333, 0.0, 0.1645], ["Si", 0.6667, 0.1667, 0.1645], ["Si", 0.8333, 0.5, 0.1645], ["Si", 0.0, 0.8333, 0.1645], ["Si", 0.0, 0.3333, 0.1645], ["C", 1.0, 0.5, 0.1781], ["C", 0.1667, 0.8333, 0.1781], ["C", 0.0, 0.0, 0.1781], ["C", 0.1667, 0.3333, 0.1781], ["C", 0.3333, 0.6667, 0.1781], ["C", 0.3333, 0.1667, 0.1781], ["C", 0.5, 0.5, 0.1781], ["C", 0.6667, 0.8333, 0.1781], ["C", 0.5, 1.0, 0.1781], ["C", 0.6667, 0.3333, 0.1781], ["C", 0.8333, 0.6667, 0.1781], ["C", 0.8333, 0.1667, 0.1781], ["Si", 1.0, 0.5, 0.2193], ["Si", 0.1667, 0.8333, 0.2193], ["Si", 0.0, 0.0, 0.2193], ["Si", 0.1667, 0.3333, 0.2193], ["Si", 0.3333, 0.6667, 0.2193], ["Si", 0.3333, 0.1667, 0.2193], ["Si", 0.5, 0.5, 0.2193], ["Si", 0.6667, 0.8333, 0.2193], ["Si", 0.5, 1.0, 0.2193], ["Si", 0.6667, 0.3333, 0.2193], ["Si", 0.8333, 0.6667, 0.2193], ["Si", 0.8333, 0.1667, 0.2193], ["C", 0.1667, 0.6667, 0.2331], ["C", 0.3333, 0.0, 0.2331], ["C", 0.1667, 0.1667, 0.2331], ["C", 0.3333, 0.5, 0.2331], ["C", 0.5, 0.8333, 0.2331], ["C", 0.5, 0.3333, 0.2331], ["C", 0.6667, 0.6667, 0.2331], ["C", 0.8333, 0.0, 0.2331], ["C", 0.6667, 0.1667, 0.2331], ["C", 0.8333, 0.5, 0.2331], ["C", 0.0, 0.8333, 0.2331], ["C", 0.0, 0.3333, 0.2331], ["H", 0.1667, 0.6667, 0.2564], ["H", 0.3333, 0.0, 0.2564], ["H", 0.1667, 0.1667, 0.2564], ["H", 0.3333, 0.5, 0.2564], ["H", 0.5, 0.8333, 0.2564], ["H", 0.5, 0.3333, 0.2564], ["H", 0.6667, 0.6667, 0.2564], ["H", 0.8333, 0.0, 0.2564], ["H", 0.6667, 0.1667, 0.2564], ["H", 0.8333, 0.5, 0.2564], ["H", 0.0, 0.8333, 0.2564], ["H", 0.0, 0.3333, 0.2564], ["O", 0.8852, 0.697, 0.7669], ["O", 0.1509, 0.8094, 0.9647], ["O", 0.658, 0.3078, 0.9645], ["O", 0.5277, 0.7106, 0.9148], ["Mg", 0.3184, 0.3436, 0.6542], ["Mg", 0.7383, 0.8942, 0.7611], ["O", 0.8202, 0.6806, 0.9641], ["Mg", 0.9829, 0.8455, 0.8896], ["Nb", 0.6835, 0.6756, 0.9363], ["O", 0.7663, 0.2411, 0.7931], ["O", 0.3467, 0.7105, 0.8], ["Nb", 0.7906, 0.3313, 0.7137], ["O", 0.835, 0.1881, 0.9643], ["O", 0.1745, 0.6926, 0.6835], ["O", 0.2111, 0.0456, 0.7377], ["O", 0.1503, 0.3251, 0.6334], ["O", 0.9956, 0.1882, 0.8106], ["O", 0.3149, 0.8045, 0.9167], ["O", 0.3022, 0.579, 0.7387], ["O", 0.6469, 0.3244, 0.6321], ["Nb", 0.0094, 0.1329, 0.7197], ["O", 0.6483, 0.8199, 0.9641], ["O", 0.617, 0.1588, 0.7376], ["Nb", 0.9245, 0.0007, 0.8307], ["O", 0.7382, 0.8502, 0.6798], ["O", 0.1479, 0.3251, 0.9647], ["O", 0.3507, 0.6908, 0.6329], ["O", 0.648, 0.5187, 0.9112], ["O", 0.7602, 0.8817, 0.806], ["O", 0.849, 0.1049, 0.752], ["O", 0.7183, 0.4509, 0.7269], ["Mg", 0.5011, 0.4286, 0.8231], ["O", 0.9451, 0.7419, 0.6876], ["O", 0.0491, 0.0297, 0.6885], ["Mg", 0.9744, 0.6131, 0.661], ["O", 0.8274, 0.1607, 0.6334], ["O", 0.9074, 0.1859, 0.6956], ["O", 0.3195, 0.3043, 0.913], ["O", 0.0308, 0.1921, 0.9164], ["O", 0.2109, 0.2843, 0.7039], ["Nb", 0.5113, 0.1897, 0.6598], ["Nb", 0.3088, 0.822, 0.6612], ["Nb", 0.9493, 0.2649, 0.7782], ["O", 0.991, 0.9838, 0.6319], ["O", 0.8012, 0.8164, 0.9086], ["O", 0.3135, 0.1627, 0.964], ["O", 0.8423, 0.0311, 0.8612], ["O", 0.1026, 0.005, 0.7898], ["O", 0.6507, 0.1749, 0.6822], ["O", 0.5011, 0.0139, 0.6329], ["O", 0.554, 0.8665, 0.8516], ["O", 0.6145, 0.6813, 0.7586], ["Nb", 0.2864, 0.2105, 0.7725], ["O", 0.0799, 0.4723, 0.7882], ["O", 0.5233, 0.5261, 0.9634], ["Nb", 0.6901, 0.5587, 0.7586], ["O", 0.8509, 0.6868, 0.6344], ["O", 0.3101, 0.3072, 0.805], ["Nb", 0.907, 0.8589, 0.6661], ["O", 0.4416, 0.2871, 0.6821], ["Nb", 0.0575, 0.8835, 0.7586], ["Nb", 0.5853, 0.1174, 0.7753], ["O", 0.9242, 0.9303, 0.739], ["Mg", 0.6856, 0.898, 0.8867], ["O", 0.4177, 0.3702, 0.7462], ["Mg", 0.9826, 0.3299, 0.6554], ["Nb", 0.2199, 0.6351, 0.7699], ["O", 0.3359, 0.6865, 0.9654], ["O", 0.6328, 0.4523, 0.7912], ["Nb", 0.5459, 0.7878, 0.8172], ["O", 0.1193, 0.2427, 0.7566], ["O", 0.8318, 0.2997, 0.9162], ["Nb", 0.5235, 0.6826, 0.6638], ["O", 0.4943, 0.3433, 0.8599], ["O", 0.0159, 0.0162, 0.9644], ["O", 0.0116, 0.5054, 0.964], ["O", 0.4201, 0.1364, 0.7832], ["O", 0.5709, 0.9367, 0.7805], ["O", 0.4958, 0.5211, 0.6339], ["O", 0.8995, 0.4292, 0.6826], ["Nb", 0.4753, 0.8216, 0.9367], ["O", 0.3327, 0.5218, 0.6768], ["Nb", 0.3713, 0.4751, 0.7165], ["Nb", 0.1634, 0.1342, 0.9354], ["O", 0.1657, 0.7715, 0.7604], ["Nb", 0.4939, 0.3398, 0.8987], ["Nb", 0.6623, 0.1776, 0.9358], ["O", 0.172, 0.8213, 0.632], ["Nb", 0.1254, 0.6773, 0.9332], ["O", 0.0055, 0.6915, 0.9088], ["O", 0.6467, 0.8238, 0.6314], ["O", 0.5256, 0.6176, 0.8274], ["O", 0.1279, 0.5056, 0.9165], ["O", 0.5291, 0.1897, 0.9106], ["O", 0.9304, 0.3727, 0.7417], ["Mg", 0.688, 0.0169, 0.6618], ["O", 0.0065, 0.4988, 0.6316], ["O", 0.5177, 0.0018, 0.9647], ["O", 0.3454, 0.0043, 0.678], ["O", 0.63, 0.9962, 0.9173], ["Mg", 0.2608, 0.1089, 0.6977], ["O", 0.9995, 0.9008, 0.8486], ["O", 0.3422, 0.1842, 0.6321], ["Nb", 0.011, 0.3326, 0.9352], ["O", 0.1453, 0.0004, 0.9107], ["O", 0.4895, 0.8318, 0.6777], ["O", 0.5576, 0.599, 0.7003]]}, "structure_after_r2scan": {"lattice_angstrom": [[9.228, 5.328, 0.0], [-9.228, 5.328, 0.0], [0.0, 0.0, 45.92]], "sites_fractional": [["Si", 0.0007, 0.4992, 0.5962], ["Si", 0.1681, 0.8311, 0.5963], ["Si", 0.9988, 0.9962, 0.5971], ["Si", 0.1636, 0.3306, 0.5966], ["Si", 0.3345, 0.6681, 0.5966], ["Si", 0.3329, 0.1669, 0.5961], ["Si", 0.5015, 0.5044, 0.5968], ["Si", 0.6639, 0.8325, 0.5963], ["Si", 0.501, 0.0022, 0.5963], ["Si", 0.6651, 0.3333, 0.5962], ["Si", 0.8361, 0.6687, 0.5976], ["Si", 0.8318, 0.1638, 0.5972], ["C", 0.1676, 0.6656, 0.5827], ["C", 0.3335, 0.0002, 0.5832], ["C", 0.1651, 0.1645, 0.5833], ["C", 0.3327, 0.4999, 0.5836], ["C", 0.4996, 0.835, 0.5827], ["C", 0.4997, 0.336, 0.5831], ["C", 0.6685, 0.6677, 0.5835], ["C", 0.8326, 0.9981, 0.5834], ["C", 0.6671, 0.1674, 0.5831], ["C", 0.8328, 0.5005, 0.5838], ["C", 0.0019, 0.8322, 0.5831], ["C", 0.9981, 0.331, 0.5829], ["Si", 0.167, 0.6664, 0.5419], ["Si", 0.3332, 0.9998, 0.542], ["Si", 0.166, 0.1659, 0.5422], ["Si", 0.333, 0.4999, 0.5422], ["Si", 0.4999, 0.8339, 0.5418], ["Si", 0.4999, 0.3342, 0.542], ["Si", 0.6672, 0.6667, 0.5422], ["Si", 0.8332, 0.9996, 0.5422], ["Si", 0.6669, 0.1667, 0.542], ["Si", 0.833, 0.5002, 0.5423], ["Si", 0.0003, 0.833, 0.5421], ["Si", 0.9995, 0.3325, 0.5421], ["C", 0.1667, 0.5, 0.5284], ["C", 0.3333, 0.8333, 0.5284], ["C", 0.1667, 1.0, 0.5284], ["C", 0.3333, 0.3333, 0.5284], ["C", 0.5, 0.6667, 0.5284], ["C", 0.5, 0.1667, 0.5284], ["C", 0.6667, 0.5, 0.5284], ["C", 0.8333, 0.8333, 0.5284], ["C", 0.6667, 1.0, 0.5284], ["C", 0.8333, 0.3333, 0.5284], ["C", 0.0, 0.6667, 0.5284], ["C", 0.0, 0.1667, 0.5284], ["Si", 0.1667, 0.5, 0.4871], ["Si", 0.3333, 0.8333, 0.4871], ["Si", 0.1667, 1.0, 0.4871], ["Si", 0.3333, 0.3333, 0.4871], ["Si", 0.5, 0.6667, 0.4871], ["Si", 0.5, 0.1667, 0.4871], ["Si", 0.6667, 0.5, 0.4871], ["Si", 0.8333, 0.8333, 0.4871], ["Si", 0.6667, 1.0, 0.4871], ["Si", 0.8333, 0.3333, 0.4871], ["Si", 0.0, 0.6667, 0.4871], ["Si", 0.0, 0.1667, 0.4871], ["C", 0.1667, 0.6667, 0.4734], ["C", 0.3333, 0.0, 0.4734], ["C", 0.1667, 0.1667, 0.4734], ["C", 0.3333, 0.5, 0.4734], ["C", 0.5, 0.8333, 0.4734], ["C", 0.5, 0.3333, 0.4734], ["C", 0.6667, 0.6667, 0.4734], ["C", 0.8333, 0.0, 0.4734], ["C", 0.6667, 0.1667, 0.4734], ["C", 0.8333, 0.5, 0.4734], ["C", 0.0, 0.8333, 0.4734], ["C", 0.0, 0.3333, 0.4734], ["Si", 0.1667, 0.6667, 0.4323], ["Si", 0.3333, 0.0, 0.4323], ["Si", 0.1667, 0.1667, 0.4323], ["Si", 0.3333, 0.5, 0.4323], ["Si", 0.5, 0.8333, 0.4323], ["Si", 0.5, 0.3333, 0.4323], ["Si", 0.6667, 0.6667, 0.4323], ["Si", 0.8333, 0.0, 0.4323], ["Si", 0.6667, 0.1667, 0.4323], ["Si", 0.8333, 0.5, 0.4323], ["Si", 0.0, 0.8333, 0.4323], ["Si", 0.0, 0.3333, 0.4323], ["C", 1.0, 0.5, 0.4187], ["C", 0.1667, 0.8333, 0.4187], ["C", 0.0, 0.0, 0.4187], ["C", 0.1667, 0.3333, 0.4187], ["C", 0.3333, 0.6667, 0.4187], ["C", 0.3333, 0.1667, 0.4187], ["C", 0.5, 0.5, 0.4187], ["C", 0.6667, 0.8333, 0.4187], ["C", 0.5, 1.0, 0.4187], ["C", 0.6667, 0.3333, 0.4187], ["C", 0.8333, 0.6667, 0.4187], ["C", 0.8333, 0.1667, 0.4187], ["Si", 1.0, 0.5, 0.3775], ["Si", 0.1667, 0.8333, 0.3775], ["Si", 0.0, 0.0, 0.3775], ["Si", 0.1667, 0.3333, 0.3775], ["Si", 0.3333, 0.6667, 0.3775], ["Si", 0.3333, 0.1667, 0.3775], ["Si", 0.5, 0.5, 0.3775], ["Si", 0.6667, 0.8333, 0.3775], ["Si", 0.5, 1.0, 0.3775], ["Si", 0.6667, 0.3333, 0.3775], ["Si", 0.8333, 0.6667, 0.3775], ["Si", 0.8333, 0.1667, 0.3775], ["C", 0.1667, 0.6667, 0.3637], ["C", 0.3333, 0.0, 0.3637], ["C", 0.1667, 0.1667, 0.3637], ["C", 0.3333, 0.5, 0.3637], ["C", 0.5, 0.8333, 0.3637], ["C", 0.5, 0.3333, 0.3637], ["C", 0.6667, 0.6667, 0.3637], ["C", 0.8333, 0.0, 0.3637], ["C", 0.6667, 0.1667, 0.3637], ["C", 0.8333, 0.5, 0.3637], ["C", 0.0, 0.8333, 0.3637], ["C", 0.0, 0.3333, 0.3637], ["H", 0.1667, 0.6667, 0.3404], ["H", 0.3333, 0.0, 0.3404], ["H", 0.1667, 0.1667, 0.3404], ["H", 0.3333, 0.5, 0.3404], ["H", 0.5, 0.8333, 0.3404], ["H", 0.5, 0.3333, 0.3404], ["H", 0.6667, 0.6667, 0.3404], ["H", 0.8333, 0.0, 0.3404], ["H", 0.6667, 0.1667, 0.3404], ["H", 0.8333, 0.5, 0.3404], ["H", 0.0, 0.8333, 0.3404], ["H", 0.0, 0.3333, 0.3404], ["Si", 0.0015, 0.5004, 0.0002], ["Si", 0.1644, 0.8297, 0.0002], ["Si", 0.0016, 0.0016, 0.9999], ["Si", 0.1648, 0.3319, 0.0006], ["Si", 0.3329, 0.6677, 0.0012], ["Si", 0.3307, 0.1664, 0.9995], ["Si", 0.5026, 0.5025, 0.9987], ["Si", 0.6646, 0.8308, 0.0004], ["Si", 0.5022, 0.9996, 0.0009], ["Si", 0.6644, 0.3296, 0.0], ["Si", 0.832, 0.6685, 0.0003], ["Si", 0.8339, 0.1686, 0.0005], ["C", 0.166, 0.6656, 0.0145], ["C", 0.3332, 0.9992, 0.0125], ["C", 0.1665, 0.1671, 0.0143], ["C", 0.3336, 0.4998, 0.0127], ["C", 0.5002, 0.8331, 0.0144], ["C", 0.4992, 0.3333, 0.0126], ["C", 0.6665, 0.6669, 0.0144], ["C", 0.8327, 0.9998, 0.0127], ["C", 0.667, 0.166, 0.0144], ["C", 0.8327, 0.4998, 0.0124], ["C", 0.9999, 0.8337, 0.0134], ["C", 0.9997, 0.3339, 0.0141], ["Si", 0.1664, 0.6662, 0.0551], ["Si", 0.3332, 0.9998, 0.0544], ["Si", 0.1667, 0.1667, 0.0549], ["Si", 0.3335, 0.4997, 0.0544], ["Si", 0.5001, 0.8332, 0.0552], ["Si", 0.4997, 0.3334, 0.0543], ["Si", 0.6665, 0.6666, 0.055], ["Si", 0.8331, 0.9998, 0.0545], ["Si", 0.6667, 0.1664, 0.0551], ["Si", 0.8331, 0.4999, 0.0544], ["Si", 0.9999, 0.8334, 0.0547], ["Si", 0.9999, 0.3334, 0.055], ["C", 0.1667, 0.5, 0.0684], ["C", 0.3333, 0.8333, 0.0684], ["C", 0.1667, 1.0, 0.0684], ["C", 0.3333, 0.3333, 0.0684], ["C", 0.5, 0.6667, 0.0684], ["C", 0.5, 0.1667, 0.0684], ["C", 0.6667, 0.5, 0.0684], ["C", 0.8333, 0.8333, 0.0684], ["C", 0.6667, 1.0, 0.0684], ["C", 0.8333, 0.3333, 0.0684], ["C", 0.0, 0.6667, 0.0684], ["C", 0.0, 0.1667, 0.0684], ["Si", 0.1667, 0.5, 0.1097], ["Si", 0.3333, 0.8333, 0.1097], ["Si", 0.1667, 1.0, 0.1097], ["Si", 0.3333, 0.3333, 0.1097], ["Si", 0.5, 0.6667, 0.1097], ["Si", 0.5, 0.1667, 0.1097], ["Si", 0.6667, 0.5, 0.1097], ["Si", 0.8333, 0.8333, 0.1097], ["Si", 0.6667, 1.0, 0.1097], ["Si", 0.8333, 0.3333, 0.1097], ["Si", 0.0, 0.6667, 0.1097], ["Si", 0.0, 0.1667, 0.1097], ["C", 0.1667, 0.6667, 0.1234], ["C", 0.3333, 0.0, 0.1234], ["C", 0.1667, 0.1667, 0.1234], ["C", 0.3333, 0.5, 0.1234], ["C", 0.5, 0.8333, 0.1234], ["C", 0.5, 0.3333, 0.1234], ["C", 0.6667, 0.6667, 0.1234], ["C", 0.8333, 0.0, 0.1234], ["C", 0.6667, 0.1667, 0.1234], ["C", 0.8333, 0.5, 0.1234], ["C", 0.0, 0.8333, 0.1234], ["C", 0.0, 0.3333, 0.1234], ["Si", 0.1667, 0.6667, 0.1645], ["Si", 0.3333, 0.0, 0.1645], ["Si", 0.1667, 0.1667, 0.1645], ["Si", 0.3333, 0.5, 0.1645], ["Si", 0.5, 0.8333, 0.1645], ["Si", 0.5, 0.3333, 0.1645], ["Si", 0.6667, 0.6667, 0.1645], ["Si", 0.8333, 0.0, 0.1645], ["Si", 0.6667, 0.1667, 0.1645], ["Si", 0.8333, 0.5, 0.1645], ["Si", 0.0, 0.8333, 0.1645], ["Si", 0.0, 0.3333, 0.1645], ["C", 1.0, 0.5, 0.1781], ["C", 0.1667, 0.8333, 0.1781], ["C", 0.0, 0.0, 0.1781], ["C", 0.1667, 0.3333, 0.1781], ["C", 0.3333, 0.6667, 0.1781], ["C", 0.3333, 0.1667, 0.1781], ["C", 0.5, 0.5, 0.1781], ["C", 0.6667, 0.8333, 0.1781], ["C", 0.5, 1.0, 0.1781], ["C", 0.6667, 0.3333, 0.1781], ["C", 0.8333, 0.6667, 0.1781], ["C", 0.8333, 0.1667, 0.1781], ["Si", 1.0, 0.5, 0.2193], ["Si", 0.1667, 0.8333, 0.2193], ["Si", 0.0, 0.0, 0.2193], ["Si", 0.1667, 0.3333, 0.2193], ["Si", 0.3333, 0.6667, 0.2193], ["Si", 0.3333, 0.1667, 0.2193], ["Si", 0.5, 0.5, 0.2193], ["Si", 0.6667, 0.8333, 0.2193], ["Si", 0.5, 1.0, 0.2193], ["Si", 0.6667, 0.3333, 0.2193], ["Si", 0.8333, 0.6667, 0.2193], ["Si", 0.8333, 0.1667, 0.2193], ["C", 0.1667, 0.6667, 0.2331], ["C", 0.3333, 0.0, 0.2331], ["C", 0.1667, 0.1667, 0.2331], ["C", 0.3333, 0.5, 0.2331], ["C", 0.5, 0.8333, 0.2331], ["C", 0.5, 0.3333, 0.2331], ["C", 0.6667, 0.6667, 0.2331], ["C", 0.8333, 0.0, 0.2331], ["C", 0.6667, 0.1667, 0.2331], ["C", 0.8333, 0.5, 0.2331], ["C", 0.0, 0.8333, 0.2331], ["C", 0.0, 0.3333, 0.2331], ["H", 0.1667, 0.6667, 0.2564], ["H", 0.3333, 0.0, 0.2564], ["H", 0.1667, 0.1667, 0.2564], ["H", 0.3333, 0.5, 0.2564], ["H", 0.5, 0.8333, 0.2564], ["H", 0.5, 0.3333, 0.2564], ["H", 0.6667, 0.6667, 0.2564], ["H", 0.8333, 0.0, 0.2564], ["H", 0.6667, 0.1667, 0.2564], ["H", 0.8333, 0.5, 0.2564], ["H", 0.0, 0.8333, 0.2564], ["H", 0.0, 0.3333, 0.2564], ["O", 0.9084, 0.662, 0.766], ["O", 0.1521, 0.8068, 0.9648], ["O", 0.6592, 0.305, 0.9646], ["O", 0.5298, 0.7042, 0.9154], ["Mg", 0.3237, 0.339, 0.6523], ["Mg", 0.7492, 0.8468, 0.7627], ["O", 0.8213, 0.6757, 0.9644], ["Mg", 0.9868, 0.8334, 0.8918], ["Nb", 0.6826, 0.6659, 0.9371], ["O", 0.7773, 0.2027, 0.7918], ["O", 0.3462, 0.6707, 0.8027], ["Nb", 0.8095, 0.2804, 0.7121], ["O", 0.8371, 0.1854, 0.9645], ["O", 0.1844, 0.6841, 0.6833], ["O", 0.225, 0.0114, 0.7352], ["O", 0.1578, 0.3231, 0.6321], ["O", 0.0158, 0.1618, 0.8124], ["O", 0.3221, 0.8046, 0.917], ["O", 0.3235, 0.5494, 0.7411], ["O", 0.6459, 0.3208, 0.6321], ["Nb", 0.9961, 0.1051, 0.7205], ["O", 0.6487, 0.8153, 0.9644], ["O", 0.6363, 0.1063, 0.7353], ["Nb", 0.9306, 0.9733, 0.8321], ["O", 0.7325, 0.8071, 0.6795], ["O", 0.1484, 0.3206, 0.9648], ["O", 0.3484, 0.6833, 0.6326], ["O", 0.6463, 0.508, 0.9121], ["O", 0.7676, 0.8483, 0.8079], ["O", 0.8508, 0.0564, 0.756], ["O", 0.7454, 0.4, 0.7298], ["Mg", 0.5177, 0.3971, 0.8224], ["O", 0.9535, 0.7264, 0.687], ["O", 0.0389, 0.0082, 0.6892], ["Mg", 0.9847, 0.5916, 0.6646], ["O", 0.8302, 0.1586, 0.6328], ["O", 0.8567, 0.112, 0.6962], ["O", 0.319, 0.2974, 0.9128], ["O", 0.0297, 0.1872, 0.9166], ["O", 0.1945, 0.261, 0.705], ["Nb", 0.51, 0.1848, 0.6593], ["Nb", 0.3142, 0.8161, 0.6605], ["Nb", 0.964, 0.2275, 0.7794], ["O", 0.9908, 0.9774, 0.6325], ["O", 0.8041, 0.8055, 0.9096], ["O", 0.3143, 0.1615, 0.9641], ["O", 0.8491, 0.0094, 0.8619], ["O", 0.1255, 0.9679, 0.7884], ["O", 0.6528, 0.1716, 0.6809], ["O", 0.5018, 0.0101, 0.6327], ["O", 0.5602, 0.8326, 0.8526], ["O", 0.636, 0.6362, 0.7578], ["Nb", 0.2975, 0.1722, 0.7713], ["O", 0.0755, 0.4395, 0.7844], ["O", 0.5218, 0.5207, 0.9636], ["Nb", 0.7158, 0.5188, 0.7593], ["O", 0.8471, 0.6792, 0.6336], ["O", 0.3329, 0.27, 0.804], ["Nb", 0.9061, 0.8348, 0.6645], ["O", 0.4344, 0.2801, 0.6822], ["Nb", 0.0754, 0.8532, 0.7561], ["Nb", 0.5988, 0.0721, 0.7731], ["O", 0.9378, 0.9013, 0.7395], ["Mg", 0.6907, 0.8857, 0.8879], ["O", 0.4207, 0.3279, 0.7439], ["Mg", 0.9948, 0.3269, 0.6509], ["Nb", 0.2339, 0.6052, 0.7702], ["O", 0.3368, 0.6854, 0.9654], ["O", 0.6563, 0.4184, 0.7924], ["Nb", 0.5493, 0.7526, 0.8182], ["O", 0.1258, 0.1964, 0.759], ["O", 0.8349, 0.3, 0.9165], ["Nb", 0.5266, 0.6702, 0.6642], ["O", 0.4996, 0.3246, 0.861], ["O", 0.0145, 0.0122, 0.9645], ["O", 0.0151, 0.5022, 0.9642], ["O", 0.4406, 0.1009, 0.7795], ["O", 0.5742, 0.887, 0.7805], ["O", 0.4994, 0.5177, 0.6333], ["O", 0.9257, 0.4015, 0.6837], ["Nb", 0.4818, 0.8198, 0.9371], ["O", 0.3357, 0.5056, 0.6775], ["Nb", 0.3791, 0.4429, 0.7157], ["Nb", 0.1627, 0.1297, 0.936], ["O", 0.1878, 0.7418, 0.7582], ["Nb", 0.4934, 0.3279, 0.8996], ["Nb", 0.6673, 0.1741, 0.9366], ["O", 0.1774, 0.8198, 0.6321], ["Nb", 0.1345, 0.6744, 0.9343], ["O", 0.0094, 0.68, 0.9101], ["O", 0.6494, 0.8259, 0.632], ["O", 0.5355, 0.5837, 0.8264], ["O", 0.1377, 0.5029, 0.9173], ["O", 0.5269, 0.1783, 0.9123], ["O", 0.9668, 0.2997, 0.736], ["Mg", 0.6917, 0.0075, 0.6604], ["O", 0.004, 0.4947, 0.6311], ["O", 0.5221, 0.9991, 0.9649], ["O", 0.3494, 0.9988, 0.6773], ["O", 0.638, 0.9925, 0.9176], ["Mg", 0.2521, 0.0936, 0.6964], ["O", 0.0092, 0.8789, 0.8503], ["O", 0.344, 0.1781, 0.6318], ["Nb", 0.0137, 0.3302, 0.9353], ["O", 0.1469, 0.9944, 0.9119], ["O", 0.4945, 0.8215, 0.6776], ["O", 0.5595, 0.5704, 0.6994]]}, "definitions": "The barrier for holes is the channel's valence edge less the insulator's, and that for electrons is the insulator's conduction edge less the channel's. By our own rule, the glass's valence edge passes over one filled level for every 20 anions, which in oxides usually puts it 0.2 to 0.7 eV under the highest, and with nitrogen can put it further. Its conduction edge passes over up to as many empty levels that are spread over fewer than ten atoms.", "run_times": ["r²SCAN and HSE06 on the channel's crystal (8 atoms): 8 s on 16 vCPUs (Intel Xeon).", "melt, quench and vibrations of the glass with PET-MAD, 6 runs (104 atoms): 2,151 to 2,569 s each on 4 vCPUs (AMD EPYC).", "r²SCAN relaxation of the glass in the DFT code, 6 runs (104 atoms): 253 to 961 s each on 16 vCPUs (AMD EPYC, Intel Xeon).", "levels of the glass in the DFT code, once with HSE06 and twice with dielectric-dependent PBE0, 6 runs (104 atoms): 271 to 392 s each on 16 vCPUs (AMD EPYC).", "melt and quench of the insulator on the channel with PET-MAD, 10 runs (275 atoms): 616 to 1,737 s each on 16 vCPUs (AMD EPYC, Intel Xeon).", "r²SCAN relaxation of the stack in the DFT code, 10 runs (371 atoms): 213 to 599 s each on 16 vCPUs (AMD EPYC, Intel Xeon)."]}